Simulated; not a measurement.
{"formula": "Rb3Ge2H4", "space_group": "C2/c", "property": "band gap", "method": {"name": "HSE06, without phonons or spin–orbit coupling", "program": "dft", "known_error": "In our tests HSE06 closed several narrow gaps, of up to 0.3 eV, and an optical one of 0.75 eV. A zero can also be false where the real crystal has a lower symmetry."}, "caution": "The crystal's structure or ground state is in some doubt; see the notes after the results.", "values": {"band_gap_eV": 0.0}, "structure": {"cell": {"a": 12.781, "b": 9.054, "c": 9.296, "beta": 106.01}, "sites": [["Rb", "4e", 0, 0.0868, 0.25], ["Rb", "8f", 0.163, 0.4371, 0.6692], ["Ge", "8f", 0.1535, 0.1981, 0.9826], ["H", "8f", 0.0944, 0.354, 0.9261], ["H", "8f", 0.1432, 0.1505, 0.8125]], "relaxed_in": "r²SCAN+rVV10", "starting_structure": "a calculated one from the Alexandria database"}, "ground_state": {"method": "r²SCAN+rVV10", "program": "dft", "energy_above_hull_meV_per_atom": 91, "band_gap_eV": 0.0, "magnetic_order": "ferromagnetic", "kind_of_order_is_decided_in_this_method": false}, "notes_on_the_results": {"notes": ["The valence and conduction bands overlap, by at least 0.54 eV.", "Neither spin has a gap at the Fermi level in HSE06.", "The remaining notes are on the crystal's structure and ground state.", "The magnetic order is undecided, since a rougher run with opposed spins, which are slight within the atomic spheres, ended near or below parallel spins and wasn't followed up. DFT often gives a metal weak moments that the real one lacks, so this one's may not be real."]}, "run_times": {"this_property": ["HSE06 single point with band energies (18 atoms, 30 k-points, bands at 5 k-points, spin-polarised): 84 s on 32 vCPUs (Intel Xeon)."]}}